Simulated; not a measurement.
{"formula": "Sr2Ti7O16", "space_group": "R-3", "property": "vacancy", "of": {"defect": "O vacancy", "site": ["O", "6c", 0, 0, 0.4322], "charge": 0}, "method": {"name": "r²SCAN supercell, relaxed in a fixed cell", "program": "dft", "known_error": "In 25 pure metals the vacancy's energy was 0.3 eV from the measured one on average and up to 1.1 eV off, and O's in twelve oxides 0.8 eV and up to 1.9; no alloy or metallic compound was checked, and of magnetic compounds only two oxides, whose O vacancies were 0.3 and 0.9 eV too high."}, "notes": ["It is in a supercell of 100 atoms that repeats every 10.9 Å.", "In the compound the chemical potential of O is at most its element's, and wherever it is lower, the vacancy costs less by as much.", "Only the neutral defect was calculated, though in a crystal with a gap a charged one may cost less.", "An element's sites are numbered in the order in which the structure lists them.", "The remaining notes are on the crystal's structure and ground state.", "The gap in r²SCAN is typically 20 to 30% too narrow, by our tests."], "structure": {"cell": {"a": 6.094, "c": 25.025}, "sites": [["Sr", "6c", 0, 0, 0.3333], ["Ti", "3a", 0, 0, 0], ["Ti", "18f", 0.0007, 0.3731, 0.8831], ["O", "6c", 0, 0, 0.2323], ["O", "6c", 0, 0, 0.4322], ["O", "18f", 0.0059, 0.2699, 0.9551], ["O", "18f", 0.0171, 0.2837, 0.1373]], "relaxed_in": "r²SCAN", "starting_structure": "a guess, made by putting other elements into a known structure and scaling its cell"}, "values": {"formation_energy_with_its_atom_put_in_its_element_eV": 3.39, "the_same_with_no_atom_moved_eV": 5.09, "element_as": "O₂ molecules", "change_of_net_moment_muB": 2.0}, "ground_state": {"method": "r²SCAN", "program": "dft", "energy_above_hull_meV_per_atom": 69, "magnetic_order": "none"}, "notes_on_the_results": {"notes": ["Of the sites that DFT relaxed, the cheapest is O2.", "Relaxing moves the nearest atoms: 3 Ti by 0.22 Å outwards; 3 O by 0.48 Å inwards. The distances that shorten by 0.4 Å or more, to under 3.6 Å, are 3 O–O from 3.74 to 2.84 Å.", "The crystal's gap in r²SCAN is 2.97 eV, and the vacancy leaves 2.0 electrons in levels about 0.1 eV under the conduction band. In so small a cell, the vacancy's energy can lie 0.5 eV from a lone one's.", "A learned potential (PET-OMat) gave DFT its first guess, and found no other low minimum by pushing the atoms around this vacancy. From the undistorted crystal, DFT reached the same energy. O4 doesn't count, since on relaxing a neighbour moves into the vacancy. Further sites were relaxed only with that potential, which puts O1 and O3 higher, though it can misrank them."]}, "run_times": {"this_property": ["The learned potential PET-OMat, relaxations of a supercell with a vacancy (99 atoms, 4 defect positions): 2.0 min on 16 vCPUs (AMD EPYC).", "r²SCAN relaxation in a fixed cell, 9 runs (9 k-points): from 61 s (99 atoms, 6 steps) to 6.0 min (99 atoms, 27 steps) on 16 vCPUs (Intel Xeon), summing to 22 min.", "r²SCAN single point, 21 runs (99 atoms, spin-polarised): from 40 s (3×3×3 k-mesh) to 5.2 min (9 k-points) on 16 vCPUs, summing to 43 min.", "r²SCAN single point, 2 runs (25 atoms): 15 s (36 k-points) and 29 s (108 k-points) on 4 vCPUs (Intel Xeon).", "Together these used 18 vCPU-hours.", "Its runs, timed or not, include those on the perfect crystal, but not any shared ones behind its element's energy."]}}